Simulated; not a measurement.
{"formula": "WSeS", "space_group": "P-6m2", "property": "piezoelectric response", "method": {"name": "r²SCAN+rVV10, from the Berry phases and stresses of strained cells, the Born charges and the vibrations at Γ, at 0 K, with the response to a field in r²SCAN", "program": "dft", "known_error": "In our tests of r²SCAN on three crystals like wurtzite, d₃₃ was 2 to 20% from the measured one, and a soft crystal's coefficients, or those whose electrons' and atoms' parts largely cancel, can be much further off."}, "notes": ["The coefficients are the independent ones of one domain, in Voigt's notation, with x along a and y in the plane of a and b. e is for a held strain, and d for a free crystal.", "The values leave out spin–orbit coupling.", "The remaining notes are on the crystal's structure and ground state.", "With spin–orbit coupling a gap in r²SCAN+rVV10 is usually too narrow, so it needn't be nearer the real one than the gap without."], "caution": "Some of these results are doubtful; see the notes after them.", "values": {"largest_longitudinal_e_C_per_m2": 0.0, "largest_longitudinal_d_pC_per_N": 0.0, "largest_shear_d_pC_per_N": 0.0, "size_of_hydrostatic_d_pC_per_N": 0.0, "largest_longitudinal_g_mV_m_per_N": 0.1, "largest_thickness_coupling_k2_percent": 0.0, "largest_shear_thickness_coupling_k2_percent": 0.0, "largest_clamped_film_e31f_C_per_m2": 0.0, "largest_harvesting_figure_GPa": 0.0, "e_C_per_m2": {"e22": 0.0}, "d_pC_per_N": {"d22": 0.0}, "elastic_constants_GPa": {"C11": 230, "C12": 50.1, "C13": 10.5, "C33": 48.9, "C44": 16.2}}, "structure": {"cell": {"a": 3.232, "c": 12.826}, "sites": [["W", "1a", 0, 0, 0], ["W", "1d", "1/3", "2/3", 0.5], ["Se", "2g", 0, 0, 0.3682], ["S", "2h", "1/3", "2/3", 0.1203]], "relaxed_in": "r²SCAN+rVV10", "starting_structure": "a calculated one from the Alexandria database"}, "ground_state": {"method": "r²SCAN+rVV10", "program": "dft", "energy_above_hull_meV_per_atom": 13, "magnetic_order": "none"}, "notes_on_the_results": {"notes": ["The longitudinal e is largest in size along the lattice's [1 −1 0], at 0.00 C/m². Of that, −0.05 comes from the electrons with the atoms held, and +0.05 from the atoms' shifts.", "A plate's most nearly longitudinal thickness vibration has a coupling k² of under 0.1%, however the plate is cut. A shear thickness vibration's k² is under 0.1% in any cut.", "In a film that its substrate holds in the plane, the transverse coefficient e₃₁,f, which is the charge on its faces for a stretch in the plane, is up to 0.00 C/m² in size, with the film's normal along the lattice's [1 −1 0]. The harvesting figure e₃₁,f²/ε is under 0.1 GPa.", "In size, the largest longitudinal d is 0.0 pC/N, along the lattice's [1 −1 0]. The largest voltage coefficient g of a plate with electrodes on its faces, which is d over the free crystal's permittivity, both along its normal, is 0.1 mV m/N, along the lattice's [1 −1 0]. The largest shear coefficient of any cut is 0.0 pC/N in size, with the field along a, and the shear in a plane that contains the field. The crystal isn't polar, so an equal pressure on all sides gives no polarisation.", "No total e here reaches 0.1 C/m², and two programs' values can differ by 0.02 C/m², so e and the figures that follow from it are rough.", "The remaining notes are on the crystal's structure and ground state.", "The crystal's relaxation began in space group P3m1 with 6 atoms in the primitive cell, and ended within 0.03 Å of the higher symmetry of space group P-6m2.", "At its size, the gap in r²SCAN+rVV10 is typically 20 to 40% too narrow, by our tests, and can be under half the real one."]}, "run_times": {"this_property": ["r²SCAN+rVV10 finite-difference Γ-point phonons with their ground state (6 atoms, 300 k-points): 34 s on 16 vCPUs (AMD EPYC).", "r²SCAN DFPT permittivity and Born charges with their ground state (6 atoms, 300 k-points, 300-point k-mesh for the density and further k-points of its own for the field's response): 14 s on 16 vCPUs (AMD EPYC).", "r²SCAN+rVV10 single point with Berry-phase polarisation, 3 runs (6 atoms, 784 k-points): 42 s each on 4 vCPUs (AMD EPYC), summing to 2.1 min.", "r²SCAN+rVV10 single point with Berry-phase polarisation, 2 runs (6 atoms, 784 k-points): 17 to 29 s each on 16 vCPUs (AMD EPYC).", "Together these used 33 vCPU-minutes."]}}